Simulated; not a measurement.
{"formula": "Cr2GeC", "space_group": "P6_3/mmc", "property": "relaxed structure and ground state", "method": {"name": "PBE+D3", "program": "dft", "in_general": "The crystal is relaxed with density functional theory in a plane-wave PAW code, using PBE+D3, with spin. That is PBE, a GGA functional, with the D3(BJ) correction for dispersion forces. DFT starts from a learned potential's guess (PET-MAD or PET-OMat) where that lies near the starting structure, and from the starting structure too where the guess goes far. A few collinear magnetic orders are tried wherever a moment survives, and the relaxation keeps the starting symmetry unless such an order lowers it. All this is at 0 K, for perfectly ordered crystals, without zero-point energy, spin–orbit coupling or a Hubbard U."}, "values": {"volume_Å3_per_atom": 10.94, "density_g_per_cm3": 7.16, "formation_energy_eV_per_atom": -0.133, "band_gap_eV": 0.0, "magnetic_order": "antiferromagnetic", "net_spin_moment_μB_per_formula_unit": 0.0, "largest_atomic_spin_moment_μB": 0.65}, "structure": {"cell": {"a": 2.914, "c": 11.901}, "sites": [["Cr", "4f", "1/3", "2/3", 0.5865], ["Ge", "2c", "1/3", "2/3", 0.25], ["C", "2a", 0, 0, 0]], "relaxed_in": "PBE+D3", "starting_structure": "a calculated one from the Materials Project", "before_relaxation": {"space_group": "P6_3/mmc", "cell": {"a": 2.982, "c": 12.217}, "sites": [["Cr", "4f", "1/3", "2/3", 0.5888], ["Ge", "2c", "1/3", "2/3", 0.25], ["C", "2a", 0, 0, 0]]}}, "notes_on_the_results": {"notes": ["Relaxed Cr₂GeC: space group P6_3/mmc, 8 atoms in the primitive cell, 10.94 Å³ per atom, 7.16 g/cm³", "Neighbours: Cr has 3 C at 1.97 Å, 3 Ge at 2.57 Å and 9 Cr (3 at 2.66 and 6 at 2.91 Å). Ge has 6 Cr at 2.57 Å and 6 Ge at 2.91 Å [anticuboctahedron]. C has 6 Cr at 1.97 Å [CCr₆ octahedron, angles 85 to 95°].", "Formation energy: −0.133 eV per atom, from antiferromagnetic bcc Cr (space group Im-3m), Ge (space group Fd-3m) and graphite (space group P6_3/mmc).", "Magnetism: antiferromagnetic, with no net moment. Spins are opposed in 2/3 of the Cr–Cr pairs at 2.66 Å and in 2/3 at 2.91 Å. The spins form alternating (110) layers, 1.5 Å apart. The moments within atomic spheres, whose radii are about 0.4 of each atom's shortest bond and so grow with it, are Cr ±0.65 μB. DFT often gives a metal weak moments that the real one lacks, so these may not be real.", "This is the lowest state found from 16 collinear starts. On the structure relaxed from parallel spins, rougher runs with fewer k-points give the states these energies in meV per Cr, by the share of Cr–Cr pairs that are opposed: this order (2/3 at 2.65 Å), −9.5; 1/3 at 2.65 Å (0.4 μB on Cr), −3.9; all at 2.65 Å, −3.3; no moments, 0. With each relaxed and with the full k-points, this state lies 12.1 meV per Cr below the state without moments.", "This order strains the crystal by up to 0.2%, which is averaged out in the structure above.", "Band gap (PBE+D3): none, so it is a metal. The density of states at the Fermi level, averaged over about 0.1 eV, is 0.59 per eV per atom."]}, "run_times": {"this_calculation": ["PBE+D3 single point, 17 runs: from 5 s (8 atoms, 128 k-points, spin-polarised) to 53 s (16 atoms, 216 k-points, spin-polarised, light settings) on 4 vCPUs, summing to 4.8 min.", "PBE+D3 single point (16 atoms, 750 k-points, spin-polarised): 29 s on 16 vCPUs (Intel Xeon).", "PBE+D3 relaxation, 8 runs (8 atoms, spin-polarised): from 21 s to 91 s (both of those: 676 k-points, 6 steps) on 4 vCPUs (Intel Xeon), summing to 4.2 min.", "PBE+D3 relaxation (16 atoms, 252 k-points, spin-polarised, 6 steps): 11 s on 16 vCPUs (AMD EPYC).", "PBE+D3 single point, 3 runs (8 atoms, 432 k-points, spin-polarised, light settings): 10 s to 4.6 min each on 4 vCPUs, summing to 5.2 min.", "PBE+D3 single point with band energies (16 atoms, 750 k-points, bands at 233 k-points, spin-polarised): 47 s on 16 vCPUs (Intel Xeon).", "s-dftd3, D3 dispersion energies at several volumes (8 atoms): 1 s on 4 vCPUs (Intel Xeon).", "Together these used 80 vCPU-minutes."]}}